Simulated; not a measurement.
{"material": "amorphous SiO₂/largely crystalline HfO₂ with an oxide layer of 75% Pb and 25% Sc", "family": "dipole layers between amorphous silica and largely crystalline hafnia", "design": {"dopant": "Sc", "codopant": "Pb", "share": 75}, "added_cations_1e14_per_cm2": {"Pb": 5.44, "Sc": 1.81}, "method": "Learned potentials made this structure. NEP89 quenched the two films, and PET-MAD relaxed them, and then, with every mass set to 25 u, melted the middle of the stack at 5000 K, held it at 3200 K for 4.5 ps, cooled it to 1400 K in 9 ps and then to 100 K, and relaxed it. r²SCAN at 500 eV (PAW, Γ point, dipole correction) then relaxed it for up to 12 steps, towards 0.12 eV/Å. Atoms tagged 0 stayed where the potentials put them, and those tagged 2 moved as one body. The undoped stacks' and crystalline oxides' values were calculated beforehand in the DFT code, with the same PAW files. A threshold shift is the vacuum step of a blank, which is the same stack with a layer of HfO₂, less this stack's.", "check_against_measurements": "This method missed its check: for six elements, differences between mean shifts were 0.32 V off, where 0.25 was allowed and predicting no change gives 0.44. That supports a large change's direction, and not its size. The other quantities are unchecked. No measured shift was compared for Pb. Measured with Sc alone, in other stacks: −0.05 V for a whole film of its oxide, with fixed charge taken out (Adachi et al., ECS Transactions 11(4), 157, 2007).", "limits": "There is no silicon channel, gate metal or fixed charge, and the layer was put at the interface by hand. The potentials have no explicit long-range electrostatics. PET-MAD's energies favour large dipoles more than r²SCAN's do, so it probably exaggerates differences between layers. The slab's free faces can set its gap. The melt's height is fixed by an assumed volume for each oxide, which the added thickness mostly repeats.", "note": "This is one small glass. Its step scatters from glass to glass by 0.6 to 1.2 V, depending on the layer, so only the mean of many is a prediction. A state's shares are as the DFT code divides it among the atoms, and another division would give other shares.", "zero_of_the_shifts": "The blank only adds HfO₂ to HfO₂, which should shift nothing, yet its vacuum step lies 0.26 ± 0.05 V from that of the stack with no layer, for an unknown cause. So the zero of these shifts is unsure by about that much, and those from the blank were mostly more negative than the measured ones.", "threshold_shift_of_all_cells_V": {"mean": -0.781, "standard_error": 0.069, "cells": 127, "mean_from_the_stack_with_no_layer": -0.507}, "r2SCAN": {"vacuum_step_hafnia_less_silica_eV": -1.427, "slab_gap_eV": 3.305, "highest_filled_state_shares": {"O": 0.78, "Si": 0.0, "Hf": 0.02, "Pb": 0.19, "Sc": 0.01}, "lowest_empty_state_shares": {"O": 0.37, "Si": 0.0, "Hf": 0.43, "Pb": 0.19, "Sc": 0.01}, "threshold_shift_V": -0.066, "largest_force_left_eV_per_angstrom": 0.092, "dopants": {"Pb": {"effective_coordination_number": 3.73, "oxygen_bond_angstrom": 2.369, "share_of_its_oxygens_on_Si": 0.3, "share_of_its_oxygens_on_Hf": 0.75}, "Sc": {"effective_coordination_number": 5.02, "oxygen_bond_angstrom": 2.07, "share_of_its_oxygens_on_Si": 0.27, "share_of_its_oxygens_on_Hf": 0.73}}, "Si_O_Si_bridges": 44, "oxygens_on_one_Si": 9, "O_O_bonds": 0}, "HSE06_on_that_structure": {"vacuum_step_hafnia_less_silica_eV": -1.525, "slab_gap_eV": 4.094}, "structure_from_the_learned_potentials": {"cell_angstrom": [10.5, 10.5, 29.0], "elements": "O Si Si O O Si Si O O Si O O Si O O O O O Si O O O O O O O O O Si O O Si O O O Si Si O O O Si O O O Si O O Si O O Si Si Si O Si O O O O Si O O Si Si Si O Si Si O O O O Hf Hf O Hf Hf O O O Hf Hf O O O O O O O O O O Hf O O O Hf Hf Hf O O O O O O Hf O Hf O O O O O O O O O Hf Hf Hf O O O Hf O O O Hf O O Hf Hf Hf O O Hf O O Hf O O Hf O Hf O Pb O Pb Pb Pb Sc Sc O O O Pb O O Pb O O", "tags": "10001011111010010011000010101010111011110000100001011100011010100010011012111211221212221212222112122111222112121122222121111112121121222211112211111111111111111", "positions_angstrom": [[10.451, 0.211, 9.682], [2.773, 7.508, 5.913], [5.548, 6.995, 6.717], [3.584, 1.217, 7.658], [2.586, 0.55, 10.058], [3.217, 6.475, 8.423], [9.13, 3.794, 9.628], [1.184, 2.018, 11.572], [4.374, 9.453, 13.955], [4.657, 9.037, 12.402], [8.395, 2.443, 8.995], [2.497, 7.604, 7.512], [1.063, 0.569, 10.839], [8.548, 8.969, 5.755], [0.393, 4.509, 6.491], [1.567, 7.12, 12.122], [6.854, 7.806, 7.229], [10.115, 5.268, 8.854], [3.49, 1.702, 9.236], [3.44, 5.428, 13.179], [9.142, 8.653, 8.325], [6.147, 5.694, 5.955], [2.276, 0.732, 5.525], [8.913, 0.657, 7.292], [0.145, 3.094, 9.549], [10.33, 0.14, 5.148], [0.458, 10.224, 12.14], [8.212, 4.478, 7.199], [9.459, 9.762, 12.72], [4.796, 1.503, 5.375], [8.635, 2.749, 13.618], [2.027, 4.667, 6.445], [2.999, 6.779, 9.976], [8.295, 10.048, 11.667], [5.037, 2.227, 9.67], [0.05, 9.358, 8.745], [5.754, 3.748, 9.408], [3.3, 8.892, 11.478], [5.641, 10.112, 11.644], [1.522, 4.565, 11.519], [6.69, 4.342, 6.656], [7.545, 0.778, 5.031], [4.416, 7.71, 5.76], [2.776, 3.269, 6.035], [7.009, 0.345, 11.138], [5.593, 3.934, 7.798], [2.401, 5.958, 5.477], [9.656, 5.201, 7.307], [9.346, 6.672, 6.696], [7.069, 1.901, 11.658], [8.824, 0.057, 5.76], [1.357, 3.287, 10.551], [2.183, 7.898, 10.812], [1.017, 8.472, 9.817], [1.202, 10.078, 5.853], [2.55, 5.073, 7.933], [4.798, 6.534, 8.077], [9.032, 3.846, 11.29], [2.698, 3.061, 9.662], [6.364, 1.635, 5.788], [7.296, 4.378, 9.668], [6.475, 1.238, 7.371], [7.895, 3.202, 12.274], [3.366, 1.736, 6.142], [7.773, 1.135, 8.354], [0.888, 9.844, 7.443], [1.916, 5.59, 12.707], [8.456, 7.984, 7.021], [6.737, 3.186, 5.543], [4.98, 4.723, 10.47], [7.185, 0.207, 9.538], [1.851, 8.677, 5.259], [4.581, 3.707, 19.746], [4.601, 2.139, 23.543], [5.608, 2.602, 18.304], [8.41, 9.219, 15.964], [9.784, 0.543, 18.45], [2.85, 0.99, 23.967], [1.646, 9.037, 14.756], [7.033, 3.167, 15.76], [2.848, 10.056, 22.439], [6.354, 10.054, 22.438], [9.755, 7.739, 15.803], [4.601, 3.392, 21.961], [2.679, 9.769, 20.284], [6.353, 8.682, 23.908], [9.851, 8.681, 23.919], [8.112, 8.644, 21.956], [9.912, 2.946, 15.978], [2.849, 6.243, 23.968], [9.641, 7.24, 19.746], [4.601, 0.667, 22.152], [9.848, 4.801, 22.444], [8.1, 5.919, 22.148], [6.352, 0.99, 23.966], [6.963, 7.101, 19.633], [8.158, 5.512, 19.649], [4.6, 7.389, 23.54], [1.195, 3.46, 19.973], [1.093, 8.643, 21.956], [8.103, 3.394, 21.959], [9.988, 4.527, 20.206], [6.482, 9.98, 20.094], [8.33, 9.358, 18.008], [1.1, 0.67, 22.15], [2.848, 4.802, 22.446], [4.6, 5.916, 22.153], [0.949, 8.394, 19.808], [4.471, 4.962, 18.165], [6.352, 3.431, 23.914], [3.096, 2.275, 19.587], [8.103, 0.67, 22.148], [2.513, 0.785, 16.56], [4.466, 10.321, 18.137], [1.1, 3.392, 21.964], [2.847, 8.682, 23.908], [6.351, 6.241, 23.966], [8.103, 2.137, 23.541], [6.351, 4.803, 22.443], [5.272, 7.274, 14.764], [4.602, 8.642, 21.956], [3.896, 7.776, 16.164], [6.999, 0.375, 16.348], [8.097, 8.664, 19.863], [9.755, 0.392, 16.448], [6.789, 4.391, 12.582], [9.811, 9.911, 20.287], [8.102, 7.389, 23.539], [0.724, 1.881, 18.861], [9.846, 3.429, 23.917], [0.425, 7.626, 14.259], [2.631, 0.554, 18.603], [1.097, 7.39, 23.54], [2.77, 4.666, 20.31], [9.848, 6.238, 23.968], [9.851, 10.051, 22.441], [9.851, 0.986, 23.969], [1.098, 5.918, 22.152], [6.155, 4.326, 17.038], [6.872, 8.136, 15.35], [1.011, 9.722, 18.316], [6.405, 0.708, 18.239], [2.851, 3.432, 23.919], [1.1, 2.136, 23.546], [5.363, 7.573, 12.667], [4.558, 8.278, 19.587], [9.578, 8.171, 12.95], [8.975, 4.671, 15.095], [4.574, 3.637, 12.459], [2.72, 6.054, 17.184], [8.323, 1.72, 15.407], [3.263, 9.622, 15.628], [6.396, 4.584, 20.316], [0.91, 5.647, 14.002], [5.534, 5.507, 15.555], [6.762, 6.186, 11.077], [8.14, 1.526, 18.774], [2.233, 7.196, 18.983], [0.881, 1.417, 15.082], [7.822, 5.068, 17.785], [8.984, 10.378, 14.164]]}, "structure_after_r2SCAN": {"cell_angstrom": [10.5, 10.5, 29.0], "elements": "O Si Si O O Si Si O O Si O O Si O O O O O Si O O O O O O O O O Si O O Si O O O Si Si O O O Si O O O Si O O Si O O Si Si Si O Si O O O O Si O O Si Si Si O Si Si O O O O Hf Hf O Hf Hf O O O Hf Hf O O O O O O O O O O Hf O O O Hf Hf Hf O O O O O O Hf O Hf O O O O O O O O O Hf Hf Hf O O O Hf O O O Hf O O Hf Hf Hf O O Hf O O Hf O O Hf O Hf O Pb O Pb Pb Pb Sc Sc O O O Pb O O Pb O O", "tags": "10001011111010010011000010101010111011110000100001011100011010100010011012111211221212221212222112122111222112121122222121111112121121222211112211111111111111111", "positions_angstrom": [[10.48, 0.222, 9.656], [2.773, 7.508, 5.913], [5.548, 6.995, 6.717], [3.584, 1.217, 7.658], [2.63, 0.527, 10.038], [3.217, 6.475, 8.423], [9.202, 3.771, 9.606], [1.216, 1.97, 11.561], [4.425, 9.18, 13.871], [4.738, 8.914, 12.298], [8.489, 2.393, 9.002], [2.497, 7.604, 7.512], [1.11, 0.537, 10.802], [8.548, 8.969, 5.755], [0.393, 4.509, 6.491], [1.682, 7.079, 12.122], [6.854, 7.806, 7.229], [10.115, 5.268, 8.854], [3.547, 1.683, 9.237], [3.664, 5.506, 13.161], [9.142, 8.653, 8.325], [6.147, 5.694, 5.955], [2.276, 0.732, 5.525], [8.913, 0.657, 7.292], [0.245, 3.13, 9.553], [10.33, 0.14, 5.148], [0.495, 10.136, 12.067], [8.212, 4.478, 7.199], [9.5, 9.556, 12.535], [4.796, 1.503, 5.375], [8.915, 2.578, 13.513], [2.027, 4.667, 6.445], [2.994, 6.733, 9.972], [8.365, 9.782, 11.432], [5.099, 2.199, 9.669], [0.05, 9.358, 8.745], [5.794, 3.735, 9.41], [3.361, 8.878, 11.393], [5.717, 10.059, 11.65], [1.72, 4.488, 11.594], [6.69, 4.342, 6.656], [7.545, 0.778, 5.031], [4.416, 7.71, 5.76], [2.776, 3.269, 6.035], [7.096, 0.221, 11.093], [5.593, 3.934, 7.798], [2.401, 5.958, 5.477], [9.656, 5.201, 7.307], [9.346, 6.672, 6.696], [7.253, 1.751, 11.655], [8.824, 0.057, 5.76], [1.447, 3.26, 10.576], [2.219, 7.884, 10.788], [1.029, 8.459, 9.816], [1.202, 10.078, 5.853], [2.55, 5.073, 7.933], [4.798, 6.534, 8.077], [9.106, 3.839, 11.262], [2.778, 3.041, 9.678], [6.364, 1.635, 5.788], [7.356, 4.32, 9.63], [6.475, 1.238, 7.371], [8.06, 3.068, 12.258], [3.366, 1.736, 6.142], [7.773, 1.135, 8.354], [0.888, 9.844, 7.443], [2.115, 5.578, 12.711], [8.456, 7.984, 7.021], [6.737, 3.186, 5.543], [5.092, 4.683, 10.533], [7.162, 0.176, 9.487], [1.851, 8.677, 5.259], [4.666, 3.292, 19.417], [4.684, 1.705, 23.19], [5.641, 2.172, 17.976], [8.28, 8.883, 15.625], [9.836, 0.164, 18.124], [2.932, 0.557, 23.614], [1.701, 8.957, 14.732], [7.071, 2.803, 15.44], [2.93, 9.623, 22.087], [6.436, 9.621, 22.085], [9.737, 7.499, 15.612], [4.683, 2.958, 21.608], [2.773, 9.339, 19.948], [6.435, 8.248, 23.555], [9.934, 8.247, 23.566], [8.194, 8.21, 21.604], [9.987, 2.573, 15.969], [2.931, 5.809, 23.616], [9.703, 6.839, 19.342], [4.683, 0.234, 21.799], [9.931, 4.367, 22.091], [8.183, 5.486, 21.796], [6.434, 0.556, 23.613], [7.023, 6.679, 19.329], [8.233, 5.099, 19.31], [4.683, 6.956, 23.187], [1.276, 3.082, 19.625], [1.175, 8.21, 21.604], [8.185, 2.96, 21.606], [10.063, 4.133, 19.868], [6.52, 9.56, 19.775], [8.232, 9.035, 17.682], [1.182, 0.237, 21.798], [2.93, 4.369, 22.094], [4.682, 5.483, 21.8], [1.012, 7.998, 19.456], [4.545, 4.571, 17.864], [6.435, 2.998, 23.561], [3.159, 1.876, 19.322], [8.185, 0.237, 21.795], [2.631, 0.588, 16.348], [4.477, 9.833, 17.69], [1.182, 2.958, 21.611], [2.929, 8.249, 23.555], [6.433, 5.808, 23.614], [8.185, 1.704, 23.189], [6.433, 4.37, 22.09], [5.16, 6.848, 14.463], [4.684, 8.208, 21.604], [3.845, 7.334, 15.908], [6.995, 0.048, 16.016], [8.155, 8.246, 19.513], [9.799, -0.008, 16.157], [6.931, 4.222, 12.6], [9.867, 9.492, 19.928], [8.185, 6.956, 23.186], [0.793, 1.449, 18.611], [9.929, 2.996, 23.565], [0.533, 7.525, 14.189], [2.681, 0.186, 18.34], [1.18, 6.957, 23.188], [2.856, 4.271, 19.97], [9.93, 5.804, 23.616], [9.933, 9.618, 22.089], [9.933, 0.553, 23.616], [1.181, 5.484, 21.8], [6.198, 3.933, 16.713], [6.81, 7.698, 15.066], [1.096, 9.343, 17.979], [6.478, 0.283, 17.931], [2.933, 2.998, 23.566], [1.182, 1.703, 23.193], [5.443, 7.444, 12.41], [4.622, 7.821, 19.222], [9.711, 7.984, 12.791], [9.193, 4.386, 15.126], [4.748, 3.555, 12.5], [2.753, 5.579, 16.899], [8.439, 1.416, 15.202], [3.442, 9.333, 15.607], [6.49, 4.149, 19.964], [1.168, 5.586, 14.041], [5.496, 5.078, 15.242], [7.02, 6.083, 11.123], [8.184, 1.159, 18.422], [2.304, 6.799, 18.661], [1.001, 1.057, 14.885], [7.89, 4.683, 17.436], [8.871, 10.135, 13.923]]}, "run_times": ["melt and quench of 2 cells with the learned potential PET-MAD, 64 runs (161 atoms): 2,574 to 8,389 s each on 4 vCPUs (AMD EPYC, Intel Xeon).", "r²SCAN relaxation, 128 runs (161 atoms): 114 to 1,259 s each on 16 vCPUs (AMD EPYC, Intel Xeon).", "HSE06 single point, 4 runs (161 atoms): 429 to 962 s each on 16 vCPUs (AMD EPYC, Intel Xeon)."]}